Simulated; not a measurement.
{"formula": "NaCu2UBr8", "space_group": "P-1", "property": "Bader charges", "method": {"name": "r²SCAN+U (U = 1 eV on uranium), with Bader's analysis of the density", "program": "our DFT code", "known_error": "In our tests on over 100 crystals, our DFT code's and VASP's mean charges of an element differed by 0.01 e in the median, and by about 0.3 e at most, in perchlorates, where our DFT code's match a calculation with all the electrons."}, "notes": ["Sites are numbered by element in the order of the structure's list, and are given only where an element's atoms differ by 0.05 e or more.", "A Bader charge is not an oxidation state: in a salt it's usually smaller, and in an alloy it also counts how the atoms share the space.", "Our own script averages the atoms' charges, and gives any maximum of the density on a bond between two like atoms of a non-metal or metalloid to those atoms.", "The values leave out spin–orbit coupling.", "The remaining notes are on the crystal's structure and ground state.", "r²SCAN binds monovalent Cu in halides too weakly against divalent Cu and the metal, by 0.3 to 0.5 eV for each Cu atom in our tests against measurement. So it makes the real CuCl, CuBr and CuI unstable, and halides with less Cu too stable.", "The ground state's moments on uranium are the spins alone, without the orbital moments that spin–orbit coupling brings. The real moments on uranium, and their order, may be quite different, or they may vanish.", "r²SCAN+U can choose the wrong magnetic order, or give one to a crystal that really has none."], "caution": "The crystal's structure or ground state is in some doubt; see the notes after the results.", "values": {"mean_charges_e": {"Na": 0.88, "Cu": 0.7, "U": 2.25, "Br": -0.57}, "charges_of_unlike_sites_e": {"Br1": -0.6, "Br2": -0.63, "Br3": -0.55, "Br4": -0.49}, "mean_basin_volumes_Å3": {"Na": 9.8, "Cu": 14.6, "U": 20.3, "Br": 39.4}}, "structure": {"cell": {"a": 6.856, "b": 7.066, "c": 8.417, "alpha": 69.6, "beta": 90.31, "gamma": 81.66}, "sites": [["Na", "1a", 0, 0, 0], ["Cu", "2i", 0.4667, 0.3782, 0.1487], ["U", "1b", 0, 0, 0.5], ["Br", "2i", 0.1249, 0.2317, 0.6687], ["Br", "2i", 0.1327, 0.2564, 0.1888], ["Br", "2i", 0.3687, 0.7448, 0.5698], ["Br", "2i", 0.3987, 0.7428, 0.0646]], "relaxed_in": "r²SCAN+U (U = 1 eV on uranium)", "starting_structure": "a calculated one from the Alexandria database"}, "ground_state": {"method": "r²SCAN+U", "program": "our DFT code", "energy_above_hull_meV_per_atom": 30, "magnetic_order": "antiferromagnetic", "kind_of_order_is_decided_in_this_method": false}, "notes_on_the_results": {"notes": ["The remaining notes are on the crystal's structure and ground state.", "The magnetic order is undecided, since the lowest states are too close to rank with confidence.", "The gap depends on the order: in r²SCAN+U and on the same k-points, another state, with a net moment of 1.0 μB per formula unit, has a gap that is 0.06 eV narrower.", "The crystal has moments on Cu, which has no U, and in our tests on such compounds the gap in r²SCAN+U was typically a third of HSE06's."]}, "run_times": {"this_property": ["Our DFT code, r²SCAN+U single point with Bader charges (24 atoms, 60 k-points, spin-polarised): 8.5 min on 16 vCPUs (AMD EPYC)."]}}